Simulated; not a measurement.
{"formula": "Pb3GeO5", "space_group": "P2_1", "property": "point defect", "of": {"defect": "Bi on Pb's site", "site": ["Pb", "2a", 0.476, 0.2487, 0.0526]}, "method": {"name": "r²SCAN supercell at one k-point, searched from several starting structures in PBEsol, corrected for its size, and set against HSE06's band edges", "program": "VASP 6.6.1, with our DFT code for the band edges and the permittivity, and pydefect 0.10.1 for the correction"}, "notes": ["Spin–orbit coupling is left out, and could move a level in the 6p shell of Bi by half an eV or more, though hardly one in its 6s shell.", "The remaining notes are on the crystal's structure and ground state.", "The gap in r²SCAN is typically 20 to 30% too narrow, by our tests.", "With spin–orbit coupling a gap in r²SCAN is usually too narrow, so it needn't be nearer the real one than the gap without."], "caution": "Some of these results are doubtful; see the notes after them.", "values": {"host_band_gap_eV": 3.31, "stable_charges": [1, 0, -1], "transition_levels": [{"charges": "+1/0", "above_valence_band_eV": 2.87, "below_conduction_band_eV": 0.44, "kind": "electron localised at the defect"}, {"charges": "0/-1", "above_valence_band_eV": null, "below_conduction_band_eV": null}], "formation_energy_with_fermi_level_at_valence_band_top_eV": {"+1": -1.73, "0": 1.14, "-1": 4.23}, "formation_energy_with_fermi_level_in_mid_gap_eV": -0.07, "growth_for_these_energies": {"favours_the_defect": "most", "chemical_potentials_from_elements_at_0_K_eV": {"Bi": 0.0, "Pb": -0.32}, "in_equilibrium_with": ["elemental Bi", "solid PbO from the Materials Project", "solid Bi₄Ge₃O₁₂ from the Materials Project"]}, "unpaired_electrons": {"+1": 0, "0": 1, "-1": 0}, "capture_of_a_carrier": {"charge_before": 0, "captures": "hole", "zero_phonon_line_eV": 2.87, "relaxation_energy_eV": 1.36, "mean_phonon_energy_meV": 37, "huang_rhys_factor": 36.5, "classical_barrier_to_nonradiative_capture_eV": 0.42, "emission_peak_if_radiative_eV": 1.51, "emission_width_at_300_K_eV": 0.67}}, "structure": {"cell": {"a": 5.314, "b": 10.552, "c": 5.543, "beta": 93.17}, "sites": [["Pb", "2a", 0.0058, 0, 0.019], ["Pb", "2a", 0.0146, 0.7332, 0.4953], ["Pb", "2a", 0.476, 0.2487, 0.0526], ["Ge", "2a", 0.4758, 0.0082, 0.5536], ["O", "2a", 0.1248, 0.6936, 0.8933], ["O", "2a", 0.2, 0.5434, 0.4029], ["O", "2a", 0.3332, 0.0691, 0.8109], ["O", "2a", 0.3296, 0.0904, 0.3058], ["O", "2a", 0.4265, 0.8446, 0.5323]], "relaxed_in": "r²SCAN", "starting_structure": "a measured one from the Crystallography Open Database"}, "ground_state": {"method": "r²SCAN", "program": "our DFT code", "energy_above_hull_meV_per_atom": 0, "magnetic_order": "none"}, "notes_on_the_results": {"notes": ["Charges from +1 to −1 were calculated, in a supercell of 72 atoms whose images lie 11.1 Å apart. There, at one mean-value k-point, away from Γ, VASP relaxed eleven defect structures with PBEsol, and then, with r²SCAN, the best at each charge that the defect held. A relaxation stops, often at its first step in the second functional, once it is predicted to gain under 4 meV more in the first or 8 meV in the second, and that gain is counted. One that runs out of steps may have up to 50 meV left. The size correction (after Kumagai and Oba) uses a static permittivity of 12 to 28 by axis. Of three sites it is on the one that is lowest at a charge of +1, by 0.01 and 0.11 eV in PBEsol. Its other charges were started only there, and on another site its levels may differ.", "Aligned by the mean electrostatic potential, HSE06's valence-band top lies 0.41 eV below r²SCAN's, and its conduction-band bottom 0.14 eV above r²SCAN's, whose gap is 2.76 eV with the supercell's settings. These values leave out spin–orbit coupling, which narrows the ground state's gap by 0.17 eV. Unless it is said below, a deep level stays put while those edges move, so its depth changes by that edge's shift.", "At the level (+1/0) the electron is localised on a single Bi (one with 4 O neighbours). Its energy is taken from the orbital that it fills, in the distorted cell with that orbital empty, since r²SCAN would spread it out, and moves with the conduction-band bottom from r²SCAN to HSE06. The level (0/−1) isn't settled, since if the localised electron comes out too deep, it comes out too near the conduction band. The crossing (+1/−1) doesn't depend on that, and lies 2.98 eV above the valence-band top.", "At a charge of +1, it has 4 O at 2.09 to 2.32 Å, where Pb had 4 O at 2.20 to 2.54 Å. At a charge of −1, it has 4 O at 2.34 to 2.47 Å, where Pb had 4 O at 2.20 to 2.54 Å, and lies 0.5 Å off the site, and one O atom has moved 0.9 Å away from the defect's site. At a charge of 0 the defect has the localised electron. 52% of its orbital is on one Bi, with 22% in all on two O nearby. The Bi's 4 bonds to O, of 2.09 to 2.32 Å, lengthen by between 0.04 and 0.18 Å. The Bi moves 0.26 Å relative to those neighbours.", "At a charge of 0 the defect can capture a hole from the valence-band top, which frees 2.87 eV. The atoms then move, by 6.6 amu^½ Å in mass-weighted distance, and give 1.36 eV to phonons, so the emission peaks at 1.51 eV. Of that relaxation, 0.27 eV is the correction for the cell's size, mostly for the ions' polarisation beyond it. The motion and its forces are only those within the cell. By the forces that set off that motion, the phonons' mean energy is 37 meV, and so the Huang–Rhys factor is 37. That makes the band 0.53 eV wide at half its height in the cold, and 0.67 eV at 300 K. The two states' parabolas cross 0.42 eV up, which is the classical barrier to capture without light. Any error in HSE06's gap passes into these energies. Stiff modes rule the phonons' mean energy, so the Huang–Rhys factor is a lower bound. The hole is taken from its band's edge, though by this method it first traps itself in this crystal, by 0.31 eV, which would lower the zero-phonon line by as much. In our tests in GaN, this method's emission peaks were 0.15 to 0.9 eV too low.", "These numbers aren't settled, and are only for information. Counted from the valence-band top, the runs put the level (0/−1) at 3.09 eV.", "O₂ is taken as no richer than at 1000 K and 1 bar, and all else is at 0 K. With the Fermi level less than 1.73 eV above the valence-band top its energy is below zero, so it would form until it had pushed the Fermi level back.", "The charge 0 is stable by only 0.11 eV, which is within this method's error, so it may not be stable at all. Only the nearest neighbours are listed, so longer bonds may be left out. In such a compound of Pb, HSE06's gap may be too wide as well as too narrow, and the levels' depths err with it. The edges' error also passes into the formation energies of charged states, and of those with a shallow or localised carrier.", "The remaining notes are on the crystal's structure and ground state.", "Learned potentials relaxed some other structures of this formula and put them higher, and DFT didn't calculate them, so one may still be lower."], "on_the_method": {"known_error": "Twenty donors' levels were 0.15 eV from measured ones on average, but the seven deeper than 0.1 eV were 0.4 off and the worst 1.4; formation energies were 0.5 eV off for Schottky and Frenkel pairs, nearly all in halides, and a like calculation of neutral oxygen vacancies was 0.8 eV off."}}, "run_times": {"this_property": ["Our DFT code, r²SCAN single point (18 atoms, 36 k-points): 20 s on 4 vCPUs (Intel Xeon 6975P-C).", "Our DFT code, HSE06 single point with band energies (18 atoms, 45 k-points, bands at 2 k-points): 2.7 min on 16 vCPUs (AMD EPYC).", "Our DFT code, r²SCAN single point with band energies (18 atoms, 64 k-points, bands at 4 k-points): 16 s on 4 vCPUs (AMD EPYC).", "Our DFT code, r²SCAN DFPT Γ-point phonons, permittivity and Born charges with their ground state (18 atoms, 48 k-points, further k-points of its own for the field's response): 83 s on 16 vCPUs (AMD EPYC).", "pydefect, finite-size charge corrections, 13 runs: 2 to 3 s each on 4 vCPUs, summing to 37 s.", "Its runs, timed or not, include those on the perfect crystal, and any on an element, but not those behind its hull of competing phases."]}}